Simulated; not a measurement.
{"formula": "Ag2ZnSiS4", "space_group": "Pc", "property": "a calculation that gave no result", "of": {"calculation": "a search for hops corrected by DFT", "settings": {"ion": "Ag", "by": "interstitial", "directions": 1}}, "method": {"name": "a search for hops corrected by DFT, for the crystal as relaxed in r²SCAN", "program": "UPET 0.3.1, and the DFT code"}, "notes": ["The remaining notes are on the crystal's structure and ground state.", "r²SCAN puts Cu's and Ag's filled d levels too high, so such a compound's gap is typically 0.6 to 1.1 eV too narrow, and can close."], "structure": {"cell": {"a": 6.427, "b": 6.553, "c": 10.163, "beta": 128.8}, "sites": [["Ag", "2a", 0, 0.1536, 0], ["Ag", "2a", 0.234, 0.3205, 0.7475], ["Zn", "2a", 0.7418, 0.3142, 0.242], ["Si", "2a", 0.4979, 0.184, 0.4951], ["S", "2a", 0.1529, 0.1994, 0.4816], ["S", "2a", 0.4096, 0.3156, 0.2733], ["S", "2a", 0.6124, 0.1265, 0.0075], ["S", "2a", 0.8166, 0.3406, 0.7188]], "relaxed_in": "r²SCAN", "starting_structure": "a calculated one from the Materials Project"}, "ground_state": {"method": "r²SCAN", "program": "dft", "energy_above_hull_meV_per_atom": 0, "magnetic_order": "none"}, "notes_on_the_results": {"notes": ["No barrier is given for interstitial Ag, since one candidate hop's saddle wasn't reached or wasn't sought, and the learned potential's rough energy halfway along it leaves open that this hop gives a lower path. The search ran in the learned potential PET-MAD, in a supercell of 64 atoms that repeats every 12.1 Å, with the crystal's lattice held. The interstitial is made by adding Ag⁺, against a uniform background charge. As the potential relaxes it in this supercell, without DFT, the interstitial can rest in several forms. Form A is at (0.85, 0.56, 0.48), with 4 S at 2.63 to 2.91 Å and 1 Zn at 2.84 Å. Form B, which is 0.03 eV higher, is a pair of Ag atoms 2.81 Å apart that share one Ag2 site. Form C, which is 0.08 eV higher, is a pair of Ag atoms 2.71 Å apart that share one Ag1 site. Form D, which is 0.08 eV higher, is a pair of Ag atoms 2.70 Å apart that share one Ag1 site. In r²SCAN, form A is the lowest, and form D is 0.05 eV higher, form B is 0.06 eV higher and form C is 0.11 eV higher. Energies are counted from the interstitial's lowest form, and the potential's values, in the same supercell, are in brackets. Those, and the lengths of the hops, come from structures that the potential relaxed and DFT didn't. The interstitial's hops calculated in r²SCAN are one from form A to form D, in which 2 atoms move together, by 1.53 and 1.24 Å, with its saddle at 0.07 eV (0.08); one from form A to form B, in which 2 atoms move together, by 1.94 and 1.62 Å, at 0.14 eV (0.13); one from form A to form D, in which 3 atoms move together, by 2.76, 2.62 and 1.24 Å, at 0.16 eV (0.18); one from form A to form D, in which 3 atoms move together, by 2.76, 2.61 and 1.60 Å, at 0.16 eV (0.15); one from form B to form D, in which 3 atoms move together, by 2.12, 1.60 and 1.18 Å, at 0.16 eV (0.16); one from form B to form C, in which 3 atoms move together, by 2.01, 1.65 and 1.18 Å, at 0.19 eV (0.18); one from form A to form C, in which 3 atoms move together, by 2.76, 2.73 and 1.65 Å, at 0.19 eV (0.19); one from form A to form B, in which 3 atoms move together, by 3.25, 2.07 and 1.18 Å, at 0.20 eV (0.18); one from form A to form C, in which 3 atoms move together, by 3.85, 2.07 and 1.26 Å, at 0.20 eV (0.18); one from form A to form B, in which 2 atoms move together, by 3.77 and 1.18 Å, at 0.21 eV (0.21); one from form D to form C, in which 4 atoms move together, by 2.64, 2.62, 1.26 and 1.24 Å, at 0.23 eV (0.21); one from form D to form C, in which 4 atoms move together, by 2.73, 2.62, 1.65 and 1.24 Å, at 0.24 eV (0.25); one from form D to form C, of 2.19 Å along ⟨210⟩, at 0.24 eV (0.24); one from form A to form B, in which 2 atoms move together, by 3.76 and 1.94 Å, at 0.24 eV (0.19). The potential's own energies, on structures that it relaxed and DFT didn't, give 0.15 eV in this supercell. Taken as they stand, DFT's give a path along [201] at 0.16 eV. That figure fails a check, so it may be far off, and doesn't count as a value. In the supercell the potential has 0.15 eV for the saddle that limits its own easiest path, and on the same structures, with no atom moved, a second potential, PET-OMat, has 0.17 eV.", "In hindsight, the atoms don't move in step in the hops whose moves are 1.53 and 1.24 Å; and 3.85, 2.07 and 1.26 Å; and 3.77 and 1.18 Å; and 2.64, 2.62, 1.26 and 1.24 Å, though they're said to move together. At the top of each path, at least one of them has under a third of the fastest one's pace, for the length of its move."]}, "run_times": {"this_calculation": ["The learned potential PET-MAD, relaxations and nudged elastic bands for an interstitial's hops (65 atoms, at least 32 paths, minima and saddles relaxed again with 257 atoms): 44 min on 16 vCPUs (AMD EPYC).", "The learned potential PET-MAD, finite-difference Hessian to precondition DFT's steps, 18 runs (65 atoms): 43 to 59 s each on 4 vCPUs (AMD EPYC), summing to 15 min.", "r²SCAN single point, 36 runs (65 atoms, 1 k-point, charged cell): 15 to 25 s each on 4 vCPUs (AMD EPYC), summing to 12 min.", "Together these used 14 vCPU-hours."]}}